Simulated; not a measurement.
{"formula": "MnFe7", "space_group": "I4/mmm", "property": "electric field gradients and quadrupole couplings", "method": {"name": "r²SCAN", "program": "dft", "known_error": "In our tests on 74 crystals, none a known magnet or with a U, 83 quadrupole couplings lay typically 10% from the measured ones, but small ones can be far off, and in four salts with nearly degenerate d orbitals Fe's Mössbauer splittings were mostly 1.6 to 3 times too large."}, "notes": ["The gradients are for atoms at rest. Vzz is the tensor's principal value of largest size. A coupling is the size of eQVzz/h, for the isotope's tabulated quadrupole moment Q (Stone, IAEA, INDC(NDS)-0833, 2021). A site's number counts its element's sites in the structure's order.", "The gradients are those of the magnetic state, whose order, uneven filling of the orbitals or slight distortion can give a site a gradient or an asymmetry that the structure's symmetry forbids. Where it makes a site's atoms differ, the largest is given. An NQR line leaves out the hyperfine field of that order, which would split it.", "The remaining notes are on the crystal's structure and ground state.", "r²SCAN puts the magnetic metals Cr, Fe and Co too low in energy beside many of their compounds, so one that has been made can seem unstable, most of all where that element is among its competing phases.", "r²SCAN can give a metal moments that are too large, or that the real one lacks, and can choose the wrong order."], "caution": "Some of these results are doubtful; see the notes after them.", "values": {"sites": {"Mn": {"Vzz_1e21_V_per_m2": -0.47, "asymmetry": 0.0, "Vzz_axis": "along c", "isotope": "55Mn", "quadrupole_coupling_size_MHz": 3.75, "highest_NQR_line_MHz": 1.13}, "Fe1": {"Vzz_1e21_V_per_m2": 0.02}, "Fe2": {"Vzz_1e21_V_per_m2": 0.32, "asymmetry": 0.0}, "Fe3": {"Vzz_1e21_V_per_m2": -0.61, "asymmetry": 0.02}}}, "structure": {"cell": {"a": 4.098, "c": 11.614}, "sites": [["Mn", "2a", 0, 0, 0], ["Fe", "2b", 0, 0, 0.5], ["Fe", "4e", 0, 0, 0.2483], ["Fe", "8g", 0, 0.5, 0.1295]], "relaxed_in": "r²SCAN", "starting_structure": "a calculated one from the Alexandria database"}, "ground_state": {"method": "r²SCAN", "program": "dft", "energy_above_hull_meV_per_atom": 59, "magnetic_order": "ferromagnetic"}, "notes_on_the_results": {"notes": ["By Löwdin's projections, Mn's d orbitals hold 5.77 electrons, and dxy + dx²−y² − (dxz + dyz)/2 − dz² is −0.02, with z along the axis of Vzz. These counts move charge from anions to cations, so they compare only between sites with like neighbours, and to about 0.03 electron. A positive imbalance makes Vzz more positive, but uneven p orbitals, which aren't counted, often outweigh it.", "At Fe1, Fe2 and Fe3, a coarser mesh of k-points may change the gradient by up to a quarter, or by 0.04 × 10²¹ V/m² where it is small.", "At Fe1 the asymmetry comes out as 0.00. Only Vzz is given as a value, and it shows only that the gradient is near zero, since in a metal so small a one may be mostly the k-mesh's noise."]}, "run_times": {"this_property": ["r²SCAN single point with electric field gradients, 2 runs (8 atoms, spin-polarised): 36 s (1,944 k-points) and 73 s (4,000 k-points) on 16 vCPUs (AMD EPYC).", "r²SCAN single point (8 atoms, 864 k-points, spin-polarised): 73 s on 4 vCPUs (AMD EPYC).", "Together these used 34 vCPU-minutes."]}}